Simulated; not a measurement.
{"formula": "YNiRu2B", "space_group": "P4/mmm", "property": "optical response and colour of a metal", "method": {"name": "r²SCAN", "program": "dft", "known_error": "In our tests on 21 metals, its reflectance near 633 nm missed the measured one by 4 percentage points in the median, but by 19 to 28 in copper, TiN and AuAl₂, and in an earlier test by 38 in VN."}, "notes": ["The spectrum is that of independent particles, without local fields or spin–orbit coupling. The free electrons' damping isn't calculated, but taken as 0.1 eV. The transitions between bands are smeared by 0.1 eV, and their lifetimes, which would smooth peaks and dips, are left out.", "A reflectance is a flat surface's at normal incidence, and the colour is that of its mirror reflection in daylight. They and ε are means over polarisations. The film is free-standing and has that mean ε, and the sunlight is AM1.5G. The sphere is far smaller than the wavelength, and a value for a range is a mean over photon energy.", "These are the figures of the magnetic order that is given, and can change much with that order. The plasma energy and colour can be far off if the moments are false.", "The lowest plasmon is taken as the first energy at which ε₁ rises through zero with an ε₂ under 2, or under 5 if that zero is sharp. The strongest peak of energy loss can lie far higher."], "caution": "The crystal's structure or ground state is in some doubt; see the notes after the results.", "structure": {"cell": {"a": 4.194, "c": 3.951}, "sites": [["Y", "1a", 0, 0, 0], ["Ni", "1c", 0.5, 0.5, 0], ["Ru", "2e", 0, 0.5, 0.5], ["B", "1d", 0.5, 0.5, 0.5]], "relaxed_in": "r²SCAN", "starting_structure": "a calculated one from the Alexandria database"}, "values": {"unscreened_plasma_energy_of_free_electrons_eV": 4.13, "least_unscreened_plasma_energy_over_polarisations_eV": 2.92, "polarisation_of_plasmon_and_onset": "across c", "lowest_plasmon_eV": 7.63, "interband_onset_eV": null, "reflectance_percent": {"450 nm": 50, "550 nm": 53, "633 nm": 52, "650 nm": 52}, "permittivity_at_633_nm": {"ε1": 3.2, "ε2": 22}, "interband_ε2": {"0.5 eV": 19, "0.75 eV": 29, "1 eV": 32, "1.25 eV": 27, "1.5 eV": 22, "2 eV": 21, "3 eV": 18, "5 eV": 10}, "colour_CIELAB": {"L*": 78, "a*": -1, "b*": 2, "C*": 3}, "sunlight_absorbed_by_an_opaque_piece_percent": 45, "daylight_through_a_10_nm_film_percent": 22, "width_of_hyperbolic_range_eV": 0.0, "absorption_of_a_small_sphere_in_water_um2_per_um3": {"400 to 700 nm": 13, "700 to 1350 nm": 5.3}, "mean_interband_ε2_from_800_to_2500_nm": 27}, "ground_state": {"method": "r²SCAN", "program": "dft", "energy_above_hull_meV_per_atom": 70, "magnetic_order": "ferromagnetic", "kind_of_order_is_decided_in_this_method": false}, "notes_on_the_results": {"notes": ["The free electrons' plasma energy is 4.13 eV (4.6 across c and 2.9 along c). The plasmon is given for light polarised across c, where the crystal conducts best. That polarisation's ε₁ first rises through zero at 1.11 eV, but with an ε₂ of 28 that is too damped to count as a plasmon. The lowest zero that is sharp, or has little loss, is the plasmon at 7.63 eV. By axis, the lowest plasmons are: 7.63 eV (a zero at 1.11 eV is too damped) across c and 7.45 eV (a zero at 0.39 eV is too damped) along c.", "Up to 8 eV, the mean ε₂ of the transitions between bands has a local peak of 35 at 0.9 eV. For light polarised across c, the ε₂ of the transitions between bands is already over 1 at 0.3 eV, the lowest energy that is looked at, so no onset is given. A clear window, in which it stays under 1 just above the plasmon, is looked for only where the plasmon lies under 5 eV.", "At 633 nm, by axis, ε is 8.0 + 17i across c and −6.6 + 32i along c. Depending on the polarisation, it reflects 46% across c and 65% along c, a contrast of 18 points by the unrounded values.", "The absorption of a small sphere of it in water has no strong, clear peak between 0.5 and 5 eV, but rises to 49 μm² per μm³ by 5 eV. The sphere's plasmon needs ε₁ near −3.5 and a small ε₂.", "From 1.81 eV to 3.09 eV, ε₁ is negative for one polarisation and positive for another, and that is the widest of several such stretches. But to count as hyperbolic it has to be larger in size than ε₂ in both, and no such range is 0.05 eV wide. Within that stretch it comes nearest at 2.68 eV, where ε is 5.9 + 18i across c and −5.1 + 12i along c.", "The remaining notes are on the crystal's structure and ground state.", "The magnetic order is undecided, since the lowest states are too close to rank with confidence. DFT often gives a metal weak moments that the real one lacks, so this one's may not be real."]}, "run_times": {"this_property": ["r²SCAN single point with independent-particle optics (5 atoms, 1,296 k-points, 648-point k-mesh for the optics, 76 bands, k·p interpolation between the k-points, spin-polarised): 69 s on 4 vCPUs (AMD EPYC)."]}}